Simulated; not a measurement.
{"formula": "Tl3NpPu2Te6", "space_group": "C2/m", "property": "magnetic ground state among collinear orders", "method": {"name": "r²SCAN+rVV10", "program": "dft", "known_error": "On compounds of Ce, Yb and the actinides in our tests, it told rightly whether a magnet has a net moment or is an antiferromagnet in 29 of 41, and gave moments to 30 of 43 that have no magnetic order."}, "notes": ["The moments are spins alone, and a site's is that within a sphere whose radius is about 0.4 of its atom's shortest bond.", "A label such as Te2 counts that element's sites, in the structure's order.", "The values with spin–orbit coupling rest on a further run, with no atom moved and the spins started along c. All the others leave it out. A small change in an actinide's spin doesn't show that the coupling matters little.", "A partly filled 5f shell has several states in r²SCAN, and a calculation can end in one that is up to 0.1 eV per atom above the lowest, with another gap and another ranking of the magnetic orders.", "The moments on neptunium and plutonium are the spins alone, without the orbital moment, which opposes the spin and is usually as large or larger. The real moments on neptunium and plutonium, and their order, may be quite different, or they may vanish. With five 5f electrons plutonium's real moment is about 1 μB at most, and with six it is zero, so a larger spin here doesn't mean a larger real moment.", "The fillings of the 5f orbitals in these states weren't compared, so some of the difference between them may not be a coupling of the spins.", "With moments on an open 5f shell, the gap in r²SCAN+rVV10 was typically one to two thirds of HSE06's in our tests, both without spin–orbit coupling, which may narrow them."], "caution": "Some of these results are doubtful; see the notes after them.", "structure": {"cell": {"a": 7.824, "b": 13.611, "c": 8.447, "beta": 108.11}, "sites": [["Tl", "2a", 0, 0, 0], ["Tl", "4g", 0, 0.3331, 0], ["Np", "2d", 0, 0.5, 0.5], ["Pu", "4h", 0, 0.1666, 0.5], ["Te", "4i", 0.2387, 0, 0.7195], ["Te", "8j", 0.2402, 0.3333, 0.7194]], "relaxed_in": "r²SCAN+rVV10", "starting_structure": "a calculated one from the Alexandria database"}, "values": {"magnetic_order": "antiferromagnetic", "kind_of_order_is_decided_in_this_method": true, "net_moment_μB_per_formula_unit": 0.0, "site_moments_μB": {"Np": [3.83, -3.83], "Pu": [4.99, -4.99], "Te2": [0.07, -0.07, 0.02, -0.02]}, "with_spin_orbit": {"sizes_of_spin_moments_μB": {"Np": 3.68, "Pu": 4.8}}, "without_it_on_the_same_k_points": {"sizes_of_spin_moments_μB": {"Np": 3.83, "Pu": 4.99}}, "list_of_orders": [{"order": "the ground state's order (spins opposed in half of the Pu–Pu pairs at 4.51 Å, half of the Np–Pu pairs at 4.51 Å, none at 4.56 Å and half of the Pu–Pu pairs at 8.43 Å)", "energy_meV_per_magnetic_atom": -59}, {"order": "spins opposed in all of the Pu–Pu pairs at 4.51 Å, half of the Np–Pu pairs at 4.51 Å, half at 4.56 Å and all of the Pu–Pu pairs at 8.43 Å", "energy_meV_per_magnetic_atom": -53}, {"order": "spins opposed in half of the Pu–Pu pairs at 4.51 Å, half of the Np–Pu pairs at 4.51 Å, all at 4.56 Å and half of the Pu–Pu pairs at 8.43 Å", "energy_meV_per_magnetic_atom": -51}, {"order": "Np opposed to Pu (spins opposed in none of the Pu–Pu pairs at 4.51 Å, all of the Np–Pu pairs at 4.51 Å, all at 4.56 Å and none of the Pu–Pu pairs at 8.43 Å)", "energy_meV_per_magnetic_atom": -42}, {"order": "parallel spins", "energy_meV_per_magnetic_atom": 0}]}, "ground_state": {"method": "r²SCAN+rVV10", "program": "dft", "energy_above_hull_meV_per_atom": 0}, "notes_on_the_results": {"notes": ["By their coarse meshes of k-points, the list's energies can be several meV off.", "Spins are opposed in half of the Np–Pu pairs at 4.52 Å and in 2/3 of the Pu–Pu pairs at 4.53 Å. The spins form (1 1 −1) layers 2.0 Å apart, three up and three down.", "This is the lowest state found from 12 collinear starts. The list's distances and energies, per Np or Pu atom, are from rougher runs with fewer k-points, on the structure relaxed from parallel spins. With the two compared states relaxed and with the full k-points, this state lies 57 meV per Np or Pu atom below parallel spins. The list leaves out further states, from −45 up. In the list, the state at 0 is a metal.", "In its magnetic order, a distortion strains the crystal by up to 0.2% and shifts atoms by up to 0.01 Å, which is averaged out in the structure that is given.", "The ground state's band edges weren't searched for again with spin–orbit coupling, so its gap with that may be too wide."]}}